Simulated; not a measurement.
{"formula": "LaPuH2I4", "space_group": "P-6m2", "property": "Bader charges", "method": {"name": "r²SCAN+rVV10, with Bader's analysis of the density", "program": "our DFT code", "known_error": "In our tests on over 100 crystals, our DFT code's and VASP's mean charges of an element differed by 0.01 e in the median, and by about 0.3 e at most, in perchlorates, where our DFT code's match a calculation with all the electrons."}, "notes": ["A Bader charge is not an oxidation state: in a salt it's usually smaller, and in an alloy it also counts how the atoms share the space.", "Our own script averages the atoms' charges, and gives any maximum of the density on a bond between two like atoms of a non-metal or metalloid to those atoms.", "The values leave out spin–orbit coupling.", "The remaining notes are on the crystal's structure and ground state.", "A partly filled 5f shell has several states in r²SCAN, and a calculation can end in one that is up to 0.1 eV per atom above the lowest, with another gap and another ranking of the magnetic orders.", "r²SCAN puts the filled 5f levels of plutonium too high and the empty ones too low, so the real gap may be much wider than r²SCAN's, as it was by 1.5 to 2 eV in our tests of three dioxides.", "With spin–orbit coupling a gap in r²SCAN+rVV10 is usually too narrow, so it needn't be nearer the real one than the gap without.", "r²SCAN+rVV10 can choose the wrong magnetic order, or give one to a crystal that really has none."], "caution": "The crystal's structure or ground state is in some doubt; see the notes after the results.", "structure": {"cell": {"a": 4.143, "c": 15.509}, "sites": [["La", "1a", 0, 0, 0], ["Pu", "1b", 0, 0, 0.5], ["H", "1c", "1/3", "2/3", 0], ["H", "1f", "2/3", "1/3", 0.5], ["I", "2h", "1/3", "2/3", 0.3631], ["I", "2i", "2/3", "1/3", 0.1424]], "relaxed_in": "r²SCAN+rVV10", "starting_structure": "a calculated one from the Open Quantum Materials Database"}, "values": {"mean_charges_e": {"La": 1.8, "Pu": 1.73, "H": -0.6, "I": -0.58}, "mean_basin_volumes_Å3": {"La": 20.7, "Pu": 20.7, "H": 8.5, "I": 43.0}}, "ground_state": {"method": "r²SCAN+rVV10", "program": "our DFT code", "energy_above_hull_meV_per_atom": 5, "magnetic_order": "ferromagnetic", "kind_of_order_is_decided_in_this_method": false}, "notes_on_the_results": {"notes": ["The remaining notes are on the crystal's structure and ground state.", "The ground state's moments on plutonium are the spins alone, without the orbital moments that spin–orbit coupling brings. The real moments on plutonium, and their order, may be quite different, or they may vanish.", "The magnetic order is undecided, since the lowest states are too close to rank with confidence.", "A distortion to a lower symmetry shifts atoms by up to 0.02 Å, which is averaged out in the structure that is given."]}, "run_times": {"this_property": ["Our DFT code, r²SCAN+rVV10 single point with Bader charges (8 atoms, 192 k-points, spin-polarised): 75 s on 16 vCPUs (AMD EPYC)."]}}